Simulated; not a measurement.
{"formula": "Y2Ru2Ga2C", "space_group": "C2/m", "property": "electric field gradients and quadrupole couplings", "method": {"name": "r²SCAN", "program": "dft", "known_error": "In our tests on 74 crystals, 83 quadrupole couplings of various elements lay typically 10% from the measured ones, and within 25% four times in five, though small ones can be far off."}, "notes": ["The gradients are for atoms at rest. Vzz is the tensor's principal value of largest size. A coupling is the size of eQVzz/h, for the isotope's tabulated quadrupole moment Q (Stone, IAEA, INDC(NDS)-0833, 2021)."], "caution": "Some of these results are doubtful; see the notes after them.", "values": {"sites": {"Y": {"Vzz_1e21_V_per_m2": -2.06, "asymmetry": 0.17}, "Ru": {"Vzz_1e21_V_per_m2": -0.65, "asymmetry": 0.53, "isotope": "101Ru", "quadrupole_coupling_size_MHz": 7.28, "highest_NQR_line_MHz": 2.08}, "Ga": {"Vzz_1e21_V_per_m2": 5.77, "asymmetry": 0.93, "Vzz_axis": "at 60° to its shortest bond (to Ru)", "isotope": "69Ga", "quadrupole_coupling_size_MHz": 23.9, "highest_NQR_line_MHz": 13.5}, "C": {"Vzz_1e21_V_per_m2": -3.24, "asymmetry": 0.43}}}, "structure": {"cell": {"a": 11.037, "b": 4.07, "c": 7.029, "beta": 128.22}, "sites": [["Y", "4i", 0.4383, 0, 0.7091], ["Ru", "4i", 0.1983, 0, 0.0937], ["Ga", "4i", 0.1514, 0, 0.6949], ["C", "2a", 0, 0, 0]], "relaxed_in": "r²SCAN", "starting_structure": "a calculated one from the Alexandria database"}, "ground_state": {"method": "r²SCAN", "program": "dft", "energy_above_hull_meV_per_atom": 0, "magnetic_order": "none"}, "notes_on_the_results": {"notes": ["By Löwdin's projections, Ga's p orbital along the axis of Vzz holds 0.77 electrons, and the two across it 0.86 each on average. These counts move charge from anions to cations, so they compare only between sites with like neighbours, and to about 0.03 electron. In our tests an imbalance of under 0.2 electron followed the gradient poorly.", "At Y, Ru and C, a coarser mesh of k-points may change the gradient by up to a quarter, or by 0.04 × 10²¹ V/m² where it is small.", "Where the asymmetry is near 1, Vzz's sign and axis say little."]}, "run_times": {"this_property": ["r²SCAN single point with electric field gradients, 2 runs (7 atoms): 13 s (1,728 k-points) and 26 s (3,200 k-points) on 16 vCPUs (AMD EPYC).", "r²SCAN single point (7 atoms, 720 k-points): 13 s on 16 vCPUs (AMD EPYC).", "Together these used 14 vCPU-minutes."]}}